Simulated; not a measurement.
{"material": "amorphous SiO₂/largely crystalline HfO₂ with an oxide layer of 75% Pm and 25% Lu", "family": "dipole layers between amorphous silica and largely crystalline hafnia", "design": {"dopant": "Pm", "codopant": "Lu", "share": 25}, "added_cations_1e14_per_cm2": {"Lu": 1.81, "Pm": 5.44}, "method": "Learned potentials made this structure. NEP89 quenched the two films, and PET-MAD relaxed them, and then, with every mass set to 25 u, melted the middle of the stack at 5000 K, held it at 3200 K for 4.5 ps, cooled it to 1400 K in 9 ps and then to 100 K, and relaxed it. r²SCAN in our DFT code at 500 eV (PAW, Γ point, dipole correction) then relaxed it for up to 12 steps, towards 0.12 eV/Å. Atoms tagged 0 stayed where the potentials put them, and those tagged 2 moved as one body. The undoped stacks' and crystalline oxides' values were calculated beforehand in our DFT code, with the same PAW files. A threshold shift is the vacuum step of a blank, which is the same stack with a layer of HfO₂, less this stack's. The learned potential is poor for open 4f shells, so it melted La in place of Pm, and only the DFT relaxation tells the two apart. There Pm is trivalent, with its 4f electrons held in the core, so their levels are left out of the gap.", "check_against_measurements": "This method missed its check: for six elements, differences between mean shifts were 0.32 V off, where 0.25 was allowed and predicting no change gives 0.44. That supports a large change's direction, and not its size. The other quantities are unchecked. No measured shift was compared for Lu. No measured shift was compared for Pm.", "limits": "There is no silicon channel, gate metal or fixed charge, and the layer was put at the interface by hand. The potentials have no explicit long-range electrostatics. PET-MAD's energies favour large dipoles more than r²SCAN's do, so it probably exaggerates differences between layers. The slab's free faces can set its gap. The melt's height is fixed by an assumed volume for each oxide, which the added thickness mostly repeats.", "note": "This is one small glass. Its step scatters from glass to glass by 0.6 to 1.2 V, depending on the layer, so only the mean of many is a prediction. A state's shares are as our DFT code divides it among the atoms, and another division would give other shares.", "caution": "Some of these results are doubtful; see the notes after them.", "zero_of_the_shifts": "The blank only adds HfO₂ to HfO₂, which should shift nothing, yet its vacuum step lies 0.26 ± 0.05 V from that of the stack with no layer, for an unknown cause. So the zero of these shifts is unsure by about that much, and those from the blank were mostly more negative than the measured ones.", "threshold_shift_of_all_cells_V": {"mean": -0.465, "standard_error": 0.071, "cells": 128, "mean_from_the_stack_with_no_layer": -0.201}, "r2SCAN": {"vacuum_step_hafnia_less_silica_eV": -0.285, "slab_gap_eV": 4.044, "highest_filled_state_shares": {"O": 0.95, "Si": 0.0, "Hf": 0.05, "Pm": 0.0, "Lu": 0.0}, "lowest_empty_state_shares": {"O": 0.57, "Si": 0.04, "Hf": 0.23, "Pm": 0.12, "Lu": 0.04}, "threshold_shift_V": -1.209, "largest_force_left_eV_per_angstrom": 0.114, "dopants": {"Lu": {"effective_coordination_number": 5.12, "oxygen_bond_angstrom": 2.197, "share_of_its_oxygens_on_Si": 0.27, "share_of_its_oxygens_on_Hf": 0.73}, "Pm": {"effective_coordination_number": 5.08, "oxygen_bond_angstrom": 2.361, "share_of_its_oxygens_on_Si": 0.19, "share_of_its_oxygens_on_Hf": 0.77}}, "Si_O_Si_bridges": 44, "oxygens_on_one_Si": 8, "O_O_bonds": 0}, "HSE06_on_that_structure": {"vacuum_step_hafnia_less_silica_eV": -0.347, "slab_gap_eV": 5.117}, "structure_from_the_learned_potentials": {"cell_angstrom": [10.5, 10.5, 29.0], "elements": "O Si Si O O Si Si O O Si O O Si O O O O O Si O O O O O O O O O Si O O Si O O O Si Si O O O Si O O O Si O O Si O O Si Si Si O Si O O O O Si O O Si Si Si O Si Si O O O O Hf Hf O Hf Hf O O O Hf Hf O O O O O O O O O O Hf O O O Hf Hf Hf O O O O O O Hf O Hf O O O O O O O O O Hf Hf Hf O O O Hf O O O Hf O O Hf Hf Hf O O Hf O O Hf O O Hf O Hf O Pm O Pm O O Pm O Pm Lu O O O O O O Pm Pm O Lu", "tags": "10001011111010010011000010101010111011110000100001011100011010100010011012111211221212221212222112122111222112121122222121111112121121222211112211111111111111111111", "positions_angstrom": [[10.261, 0.081, 9.872], [2.773, 7.508, 5.972], [5.548, 6.995, 6.776], [3.584, 1.217, 7.717], [2.364, 2.362, 9.659], [3.217, 6.475, 8.482], [10.277, 5.085, 10.489], [2.956, 3.093, 12.124], [3.572, 0.076, 10.248], [4.232, 10.18, 11.687], [8.096, 2.374, 9.423], [2.497, 7.604, 7.571], [2.691, 10.47, 14.376], [8.548, 8.969, 5.814], [0.393, 4.509, 6.55], [10.46, 9.091, 11.982], [6.854, 7.806, 7.288], [10.115, 5.268, 8.913], [3.629, 1.397, 9.303], [4.188, 8.561, 11.876], [9.142, 8.653, 8.384], [6.147, 5.694, 6.014], [2.276, 0.732, 5.584], [8.913, 0.657, 7.351], [1.268, 4.514, 10.807], [10.33, 0.14, 5.206], [1.758, 3.391, 17.071], [8.212, 4.478, 7.258], [10.044, 0.105, 11.51], [4.796, 1.503, 5.434], [9.167, 4.09, 11.08], [2.027, 4.667, 6.504], [3.142, 6.867, 10.039], [8.419, 0.188, 11.857], [5.02, 2.155, 9.7], [0.05, 9.358, 8.804], [5.302, 3.741, 9.44], [3.433, 0.338, 12.946], [5.796, 0.103, 11.728], [1.863, 7.347, 12.144], [6.69, 4.342, 6.715], [7.545, 0.778, 5.09], [4.416, 7.71, 5.82], [2.776, 3.269, 6.094], [7.166, 9.959, 11.024], [5.593, 3.934, 7.857], [2.401, 5.958, 5.536], [9.656, 5.201, 7.366], [9.346, 6.672, 6.755], [7.299, 2.686, 12.207], [8.824, 0.057, 5.819], [2.617, 3.619, 10.652], [0.578, 7.812, 11.237], [0.864, 8.26, 9.702], [1.202, 10.078, 5.912], [2.55, 5.073, 7.992], [4.798, 6.534, 8.136], [10.103, 6.512, 11.243], [3.951, 4.406, 10.069], [6.364, 1.635, 5.847], [6.563, 4.266, 10.309], [6.475, 1.238, 7.43], [7.787, 3.269, 10.797], [3.366, 1.736, 6.201], [7.773, 1.135, 8.413], [0.888, 9.844, 7.502], [3.405, 7.129, 11.616], [8.456, 7.984, 7.08], [6.737, 3.186, 5.602], [7.154, 8.408, 11.372], [7.314, 10.446, 9.476], [1.851, 8.677, 5.318], [9.152, 0.788, 18.634], [4.628, 2.17, 23.484], [6.925, 10.234, 15.397], [0.524, 1.87, 16.582], [2.182, 5.249, 16.244], [2.877, 1.022, 23.908], [3.832, 9.935, 15.416], [5.589, 7.487, 15.471], [2.875, 10.088, 22.38], [6.38, 10.086, 22.379], [2.663, 4.266, 14.574], [4.628, 3.423, 21.902], [1.527, 9.421, 14.218], [6.38, 8.714, 23.849], [9.878, 8.713, 23.86], [8.139, 8.675, 21.897], [9.139, 8.466, 14.46], [2.876, 6.275, 23.909], [3.612, 7.49, 18.798], [4.628, 0.699, 22.093], [9.875, 4.833, 22.385], [8.127, 5.951, 22.089], [6.379, 1.022, 23.907], [8.522, 4.862, 17.481], [8.413, 9.161, 16.206], [4.627, 7.421, 23.481], [4.847, 5.661, 19.153], [1.12, 8.675, 21.897], [8.13, 3.425, 21.9], [10.443, 8.387, 16.782], [6.172, 7.363, 19.565], [4.838, 1.691, 17.787], [1.127, 0.702, 22.092], [2.874, 4.834, 22.387], [4.626, 5.948, 22.094], [4.695, 8.974, 19.665], [6.358, 4.625, 20.337], [6.379, 3.463, 23.855], [6.054, 4.466, 18.046], [8.13, 0.702, 22.088], [7.981, 7.264, 16.744], [7.614, 2.06, 19.251], [1.127, 3.424, 21.905], [2.874, 8.714, 23.848], [6.378, 6.273, 23.907], [8.13, 2.169, 23.482], [6.378, 4.835, 22.384], [8.036, 4.02, 19.245], [4.629, 8.674, 21.897], [4.953, 9.469, 17.696], [3.031, 9.959, 20.204], [7.915, 8.464, 19.81], [9.683, 4.668, 20.196], [9.225, 0.641, 16.488], [7.96, 9.654, 18.196], [8.129, 7.421, 23.48], [0.267, 5.943, 15.57], [9.873, 3.461, 23.858], [4.1, 7.895, 16.646], [5.295, 0.631, 16.229], [1.124, 7.422, 23.481], [1.138, 5.832, 18.07], [9.874, 6.269, 23.909], [9.878, 10.083, 22.382], [9.878, 1.018, 23.91], [1.125, 5.95, 22.093], [0.505, 7.893, 14.934], [4.158, 5.791, 17.034], [3.359, 4.676, 20.033], [9.785, 6.392, 17.458], [2.878, 3.464, 23.86], [1.127, 2.168, 23.487], [0.186, 1.307, 12.339], [1.101, 8.89, 19.27], [10.134, 2.65, 14.916], [1.192, 3.871, 19.379], [2.421, 7.348, 15.754], [9.639, 10.009, 20.192], [5.323, 2.16, 19.819], [9.478, 7.405, 19.225], [6.341, 7.308, 13.239], [1.294, 2.759, 13.551], [5.78, 2.094, 14.912], [6.51, 5.203, 14.255], [0.72, 0.403, 18.124], [6.346, 10.031, 20.282], [9.936, 2.645, 18.221], [2.05, 1.346, 14.99], [4.833, 3.809, 13.497], [8.084, 1.586, 14.111], [4.344, 6.12, 12.431], [6.622, 5.641, 16.338]]}, "structure_after_r2SCAN": {"cell_angstrom": [10.5, 10.5, 29.0], "elements": "O Si Si O O Si Si O O Si O O Si O O O O O Si O O O O O O O O O Si O O Si O O O Si Si O O O Si O O O Si O O Si O O Si Si Si O Si O O O O Si O O Si Si Si O Si Si O O O O Hf Hf O Hf Hf O O O Hf Hf O O O O O O O O O O Hf O O O Hf Hf Hf O O O O O O Hf O Hf O O O O O O O O O Hf Hf Hf O O O Hf O O O Hf O O Hf Hf Hf O O Hf O O Hf O O Hf O Hf O Pm O Pm O O Pm O Pm Lu O O O O O O Pm Pm O Lu", "tags": "10001011111010010011000010101010111011110000100001011100011010100010011012111211221212221212222112122111222112121122222121111112121121222211112211111111111111111111", "positions_angstrom": [[10.265, 0.086, 9.834], [2.773, 7.508, 5.972], [5.548, 6.995, 6.776], [3.584, 1.217, 7.717], [2.389, 2.316, 9.623], [3.217, 6.475, 8.482], [10.305, 5.047, 10.482], [3.14, 3.016, 12.006], [3.687, -0.018, 10.108], [4.315, 10.098, 11.562], [8.108, 2.41, 9.367], [2.497, 7.604, 7.571], [2.668, 10.572, 14.147], [8.548, 8.969, 5.814], [0.393, 4.509, 6.55], [10.495, 9.091, 11.93], [6.854, 7.806, 7.288], [10.115, 5.268, 8.913], [3.677, 1.373, 9.29], [4.293, 8.476, 11.747], [9.142, 8.653, 8.384], [6.147, 5.694, 6.014], [2.276, 0.732, 5.584], [8.913, 0.657, 7.351], [1.268, 4.388, 10.862], [10.33, 0.14, 5.206], [1.856, 3.459, 16.734], [8.212, 4.478, 7.258], [10.089, 0.12, 11.471], [4.796, 1.503, 5.434], [9.16, 4.095, 11.073], [2.027, 4.667, 6.504], [3.061, 6.824, 10.035], [8.477, 0.203, 11.856], [5.047, 2.165, 9.706], [0.05, 9.358, 8.804], [5.318, 3.749, 9.431], [3.42, 0.272, 12.711], [5.864, 0.024, 11.68], [1.894, 7.395, 12.165], [6.69, 4.342, 6.715], [7.545, 0.778, 5.09], [4.416, 7.71, 5.82], [2.776, 3.269, 6.094], [7.256, 9.944, 10.998], [5.593, 3.934, 7.857], [2.401, 5.958, 5.536], [9.656, 5.201, 7.366], [9.346, 6.672, 6.755], [7.251, 2.639, 12.096], [8.824, 0.057, 5.819], [2.679, 3.576, 10.592], [0.616, 7.813, 11.193], [0.887, 8.252, 9.665], [1.202, 10.078, 5.912], [2.55, 5.073, 7.992], [4.798, 6.534, 8.136], [10.201, 6.476, 11.236], [3.946, 4.427, 9.975], [6.364, 1.635, 5.847], [6.582, 4.312, 10.267], [6.475, 1.238, 7.43], [7.782, 3.277, 10.748], [3.366, 1.736, 6.201], [7.773, 1.135, 8.413], [0.888, 9.844, 7.502], [3.418, 7.094, 11.589], [8.456, 7.984, 7.08], [6.737, 3.186, 5.602], [7.323, 8.381, 11.202], [7.352, 10.464, 9.463], [1.851, 8.677, 5.318], [9.267, 0.766, 18.172], [4.752, 2.131, 22.913], [7.006, 10.33, 15.036], [0.634, 1.934, 16.216], [2.301, 5.322, 15.911], [3.001, 0.982, 23.337], [3.815, 10.001, 15.162], [5.797, 7.571, 14.987], [2.999, 10.048, 21.809], [6.504, 10.047, 21.808], [2.74, 4.336, 14.257], [4.752, 3.384, 21.331], [1.419, 9.615, 14.101], [6.504, 8.674, 23.278], [10.002, 8.673, 23.289], [8.263, 8.636, 21.326], [9.108, 8.185, 14.154], [2.999, 6.235, 23.338], [3.743, 7.469, 18.243], [4.752, 0.659, 21.522], [9.999, 4.793, 21.814], [8.251, 5.912, 21.518], [6.503, 0.982, 23.336], [8.69, 4.86, 16.912], [8.446, 9.146, 15.797], [4.751, 7.381, 22.91], [4.981, 5.6, 18.645], [1.243, 8.635, 21.326], [8.254, 3.386, 21.329], [10.512, 8.384, 16.394], [6.266, 7.286, 19.118], [4.773, 1.614, 17.517], [1.251, 0.663, 21.52], [2.998, 4.795, 21.816], [4.75, 5.909, 21.523], [4.792, 8.924, 19.163], [6.469, 4.505, 19.775], [6.503, 3.423, 23.284], [6.224, 4.433, 17.495], [8.254, 0.662, 21.518], [8.02, 7.347, 16.668], [7.676, 2.001, 18.68], [1.25, 3.384, 21.334], [2.997, 8.675, 23.278], [6.501, 6.234, 23.336], [8.254, 2.129, 22.911], [6.501, 4.796, 21.813], [8.179, 3.948, 18.646], [4.752, 8.634, 21.326], [5.193, 9.402, 17.214], [3.121, 9.904, 19.658], [8.015, 8.381, 19.248], [9.764, 4.724, 19.621], [9.323, 0.633, 16.026], [8.059, 9.692, 17.752], [8.253, 7.381, 22.909], [0.394, 5.948, 15.221], [9.997, 3.421, 23.287], [4.249, 7.902, 16.152], [5.33, 0.632, 15.959], [1.248, 7.382, 22.91], [1.283, 5.913, 17.712], [9.998, 6.23, 23.338], [10.002, 10.043, 21.811], [10.001, 0.978, 23.339], [1.249, 5.91, 21.522], [0.572, 7.879, 14.539], [4.347, 5.795, 16.502], [3.437, 4.67, 19.502], [9.918, 6.427, 17.1], [3.001, 3.424, 23.289], [1.25, 2.128, 22.916], [0.299, 1.341, 12.177], [1.181, 8.927, 18.775], [10.15, 2.753, 14.628], [1.279, 3.96, 18.924], [2.538, 7.383, 15.294], [9.807, 10.01, 19.673], [5.545, 2.071, 19.454], [9.706, 7.45, 18.864], [6.404, 7.147, 12.867], [1.279, 2.96, 13.263], [5.837, 2.184, 14.729], [6.66, 5.138, 13.884], [0.837, 0.426, 17.637], [6.442, 10.019, 19.736], [10.012, 2.674, 17.857], [2.149, 1.526, 14.67], [4.863, 3.798, 13.418], [8.076, 1.691, 14.028], [4.359, 6.044, 12.325], [6.825, 5.688, 15.921]]}, "notes_on_the_results": {"known_limit": "Where our DFT code holds a lanthanide's 4f shell in the core, it uses pslibrary's PAW files with an added f projector. That projector was set by agreement with VASP, so a repeat in VASP isn't wholly independent. "}, "run_times": ["melt and quench of 2 cells with the learned potential PET-MAD, 64 runs (164 atoms): 3,929 to 6,379 s each on 4 vCPUs (AMD EPYC).", "r²SCAN relaxation in our DFT code, 128 runs (164 atoms): 197 to 1,053 s each on 16 vCPUs (AMD EPYC, Intel Xeon).", "HSE06 single point in our DFT code, 4 runs (164 atoms): 778 to 956 s each on 16 vCPUs (AMD EPYC, Intel Xeon)."]}